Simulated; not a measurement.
{"formula": "K2Pt(PO4)2", "space_group": "P-3", "property": "refractive index and optical absorption", "method": {"name": "r²SCAN by independent particles, moved to HSE06's gap, without excitons, local fields, phonons or spin–orbit coupling", "program": "dft", "known_error": "In our tests on 54 crystals with direct gaps over 1.2 eV, it missed the refractive index measured below the gap by 3% on average, while Abbe numbers were about a quarter too high, and absorption near the edge was often only half the measured."}, "notes": ["If p, d or f levels of Pt form a band edge, spin–orbit coupling mixes them, which can brighten a weak or forbidden transition, though not one that parity forbids.", "If this gap lies between the filled and the empty d levels of Pt, excitations within that shell can absorb light far below it.", "The onsets share the error of HSE06's gap. We have no test on such crystals, and in our tests on nine compounds of Pd, Pt or Ir without moments, none an oxide, fluoride or chloride, HSE06 missed the measured gap by 0.3 eV on average, either way.", "The remaining notes are on the crystal's structure and ground state.", "In our tests on compounds of Rh, Ir, Pd, Pt or Au with oxygen or a halogen, the gap in r²SCAN was typically 30 to 50% narrower than HSE06's, which may itself be too wide."], "structure": {"cell": {"a": 4.865, "c": 9.164}, "sites": [["K", "2d", "1/3", "2/3", 0.3597], ["Pt", "1a", 0, 0, 0], ["P", "2d", "1/3", "2/3", 0.818], ["O", "2d", "1/3", "2/3", 0.6521], ["O", "6g", 0.0446, 0.3496, 0.8696]], "relaxed_in": "r²SCAN", "starting_structure": "a calculated one, made by putting other elements into a structure from the Materials Project or the Crystallography Open Database and relaxing it with the learned potential PET-OMat"}, "values": {"refractive_index_at_long_wavelengths": 1.76, "electronic_permittivity": 3.1, "refractive_index_at_589_nm": 1.8, "birefringence_at_long_wavelengths": 0.006, "birefringence_at_589_nm": 0.005, "abbe_number": 26, "onset_of_direct_absorption_at_1_per_μm_eV": 4.16, "onset_above_band_gap_eV": 0.02, "onset_of_direct_absorption_at_10_per_μm_eV": 4.55, "direct_absorption_at_589_nm_per_μm": 0, "efficiency_of_an_ideal_solar_cell_0.5_μm_thick_by_direct_absorption_percent": 0.0}, "ground_state": {"method": "r²SCAN", "program": "dft", "energy_above_hull_meV_per_atom": 21, "magnetic_order": "none"}, "notes_on_the_results": {"notes": ["Every transition is moved up by 1.39 eV, which makes the least direct gap 4.15 eV, as in HSE06. That is also its band gap, to within 0.02 eV.", "The transition across r²SCAN's least direct gap, at L, is forbidden or nearly so: its Kane energy 2|p|²/m is under 0.01 eV. The first transition at that point whose mean Kane energy is 1 eV or more lies 2.62 eV higher.", "The polarisations' onsets lie close together: their spread, from where one reaches 1 per μm to where all do, is 0.02 eV.", "Up to 11 eV, the mean ε₂, smoothed by 0.1 eV, has 6 peaks, of which the lowest in energy and the most prominent are 1.8 at 4.7 eV, 3.4 at 5.4 eV, 4.7 at 6.8 eV and 2.8 at 10.5 eV."]}, "run_times": {"this_property": ["HSE06 single point with band energies (13 atoms, 75 k-points, bands at 4 k-points): 23 s on 16 vCPUs (Intel Xeon).", "r²SCAN single point with independent-particle optics (13 atoms, 108 k-points, 93 bands, k·p interpolation between the k-points): 25 s on 4 vCPUs (Intel Xeon).", "r²SCAN single point with independent-particle optics (13 atoms, 108 k-points, 1 k-point for the optics, 27 empty bands): 13 s on 4 vCPUs (Intel Xeon).", "Together these used 8.7 vCPU-minutes."]}}